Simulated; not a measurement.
{"formula": "Sr3WO6", "space_group": "P2_1/c", "property": "point defect", "of": {"defect": "Ho on Sr's site", "site_is_one_of": [["Sr", "2a", 0, 0, 0], ["Sr", "4e", 0.2314, 0.0519, 0.7454]]}, "method": {"name": "HSE06 supercell at one k-point, with the atoms held where r²SCAN left them after a search in PBEsol, and corrected for its size, with the 4f electrons of Ho held in the core, as many as Ho³⁺ has", "program": "VASP 6.6.1, with our DFT code for the band gap and the permittivities, and pydefect 0.10.1 for the correction", "known_error": "This sort of defect wasn't checked systematically, but donors' levels deeper than 0.1 eV were 0.3 eV from measured ones on average, and anion vacancies' 0.5 eV; any level at which the 4f shell of Ho gains or loses an electron is missing, and so is any charge that needs one."}, "notes": ["Charges from +1 to −1 were calculated, in a supercell of 80 atoms whose images lie 11.6 Å apart. There, at one mean-value k-point, away from Γ, VASP relaxed eleven defect structures with PBEsol, and then, with r²SCAN, the best at each charge that the defect held. A relaxation stops, often at its first step in the second functional, once it is predicted to gain under 4 meV more in the first or 8 meV in the second, and that gain is counted. One that runs out of steps may have up to 50 meV left. The size correction (after Kumagai and Oba) uses a static permittivity of 18 to 25 by axis.", "Only the nearest neighbours are listed, so longer bonds may be left out.", "In such a compound of W, HSE06's gap may be too wide as well as too narrow, and the levels' depths err with it.", "The remaining notes are on the crystal's structure and ground state.", "In a wide-gap oxide of Ti, V, Nb, Ta, Mo or W, the gap in r²SCAN is typically 0 to 15% below the measured edge of absorption, by our tests."], "caution": "Some of these results are doubtful; see the notes after them.", "structure": {"cell": {"a": 5.821, "b": 6.07, "c": 10.18, "beta": 124.89}, "sites": [["Sr", "2a", 0, 0, 0], ["Sr", "4e", 0.2314, 0.0519, 0.7454], ["W", "2d", 0.5, 0, 0.5], ["O", "4e", 0.1858, 0.1731, 0.4552], ["O", "4e", 0.2697, 0.7371, 0.4355], ["O", "4e", 0.385, 0.0467, 0.2828]], "relaxed_in": "r²SCAN", "starting_structure": "a calculated one from the Materials Project"}, "values": {"host_band_gap_eV": 4.53, "stable_charges": [1, 0], "further_charges_may_be_stable": true, "transition_levels": [{"charges": "+1/0", "above_valence_band_eV": null, "below_conduction_band_eV": null}]}, "ground_state": {"method": "r²SCAN", "program": "our DFT code", "energy_above_hull_meV_per_atom": 6, "magnetic_order": "none"}, "notes_on_the_results": {"notes": ["VASP then ran HSE06 on three of the defect's structures and on the perfect cell, with the atoms held. Those are the states that were stable in r²SCAN or might become so, and the hybrid hasn't tested any other charge. The valence-band top is the perfect cell's highest level, moved by r²SCAN's step from its k-point to the true top, and the gap of 4.5 eV is HSE06's by our DFT code. These values leave out spin–orbit coupling, which narrows the ground state's gap by 0.05 eV.", "As the Fermi level rises through the gap, the defect's charge goes from +1 to 0. (+1/0) isn't settled: at a charge of 0, the study in r²SCAN, with self-interaction taken out, traps its electron, and the hybrid binds it less than that study does, and by under 0.6 eV if at all, on a structure from that study. It isn't known whether the defect can turn negative.", "Counting from the valence-band top, the study from r²SCAN's energies, in the same gap, has (+1/0) at 3.83 eV. That study's energy at a charge of 0 isn't plain r²SCAN's, whose self-interaction tends to spread a carrier. The trapped electron's energy is taken from its orbital, as calculated in the same structure without that carrier.", "At a charge of +1, it has 6 O at 2.27 to 2.30 Å, where Sr had 6 O at 2.42 to 2.48 Å.", "With self-interaction taken out, the study in r²SCAN traps an electron 0.70 eV from the conduction-band bottom, at a charge of 0. Methods can differ by half an eV or more on such a carrier, even on one structure.", "It didn't settle on every site, so a lower one may have been missed. The 4f electrons of Ho are held in the core, so any band edge, level or trapping that they would bring is left out. At a charge of −1 the extra electrons spread widely from each of the search's usual starting structures that settled in PBEsol, whose conduction band lies too low. So four distorted starting structures were relaxed again at a k-point where that band lies 0.09 eV higher. None gave a settled structure with those electrons localised in the gap. A DX centre isn't ruled out.", "These further numbers aren't settled. A state at a charge of 0 isn't counted, since a carrier is bound less than in r²SCAN with its self-interaction taken out. If it is counted, then by HSE06's own states, at +1 and 0, (+1/0) lies 0.38 eV below the conduction-band bottom.", "No starting structure put a second electron into the first one's distortion, so a state with two may lie lower than any here, which would deepen its level or add one.", "The remaining notes are on the crystal's structure and ground state.", "The crystal lies 6 meV per atom above another structure of this formula, one from the Materials Project in space group P1."]}, "run_times": {"this_property": ["Our DFT code, r²SCAN single point (20 atoms, 36 k-points): 14 s on 4 vCPUs (AMD EPYC).", "Our DFT code, HSE06 single point with band energies (20 atoms, 24 k-points, bands at 5 k-points): 94 s on 16 vCPUs (AMD EPYC).", "Our DFT code, r²SCAN single point with band energies (20 atoms, 64 k-points, bands at 4 k-points): 21 s on 4 vCPUs (AMD EPYC).", "Our DFT code, r²SCAN DFPT Γ-point phonons, permittivity and Born charges with their ground state (20 atoms, 36 k-points, further k-points of its own for the field's response): 51 s on 16 vCPUs (AMD EPYC).", "pydefect, finite-size charge corrections, 16 runs: 2 to 3 s each on 4 vCPUs, summing to 38 s.", "Its runs, timed or not, include those on the perfect crystal, and the semilocal search for the defect's structures."]}}